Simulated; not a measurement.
{"film": "amorphous In–Ga–Zn oxide (In:Ga:Zn = 1:1:4)", "defect": "one H in an oxygen vacancy", "method": "Plane-wave PAW DFT in VASP 6.6.1, with the potentials In_d, Ga_d_GW, Zn, O and H, at 450 eV, in a periodic amorphous cell of about 72 metal atoms, made self-consistent at the one k-point (¼, ¼, ¼). Each run begins with a rough one in PBEsol, which in a charged cell gives a BRMIX warning, as it starts from neutral atoms. Every run is a single point at a structure that r²SCAN relaxed in our DFT code, in a cell that a learned potential had quenched. A defect's structure is a minimum from a search about one site. It needn't be the lowest there, nor its charge the stable one. The cell has one defect for about 100 O, and a uniform background cancels any charge. Its O are matched to the perfect film's by the least movement, which also names any vacant site, and a distance from the defect is from the nearest of that site and its H. r²SCAN and LAK are meta-GGAs, and HSE06 is a screened hybrid. A quadrupole coupling, as NMR sees it, is C_Q = eQV_zz/h, where V_zz is the largest principal value in size of the electric field gradient at the nucleus, with the atoms at rest and no spin. η is that tensor's asymmetry, from 0 to 1, and near 1 the sign of C_Q means little. Q is 2.85783 for ²H, −25.58 for ¹⁷O, 772 for ¹¹⁵In, 107 for ⁷¹Ga and 122 for ⁶⁷Zn, in mb (Pyykkö, Mol. Phys. 116, 1328, 2018), the last good to 8%. The cores are frozen, so their polarisation is left out. The atoms described are any H, any hydroxyl's O, the nearest metal to any H on metal and, where electrons are trapped, the nearby metal or pair of metals whose spheres gain most s electrons in r²SCAN. Beside an H, those must also match the metals that hold the electrons in our DFT code. If that leaves no O or no metal, the most changed one is added, which is that within 4 Å whose 1s level the defect moves most, up or down. In, Ga and Zn count as bonded to O within 2.65, 2.35 and 2.5 Å, and to H within 2.45, 2.2 and 2.25, and H to O within 1.3.", "film's_making": "The film is modelled by 6 cubic, periodic and stoichiometric cells of 156 atoms, with no surface and no hydrogen of their own. A learned potential cooled each from a melt, at 10 K/ps from 1,900 to 700 K, at no pressure. 2 more of this film's cells were dropped for beginning to crystallise. r²SCAN relaxed the cells to zero pressure, though a cube keeps a shear stress of about 1 GPa, and aged them: it put a vacancy (neutral, and +2) or a proton at each O, or a hydride beside each metal atom, relaxed, undid that and relaxed again, and kept any form that was over 0.04 eV lower with no O–O or metal–metal bond. A wider search can still find lower ones. A sputtered or ALD film isn't made so, and its structure may differ.", "known_errors": "Against PySCF's r²SCAN with all electrons in 11 small molecules, the gradients at In, Ga and Zn were on average 10 to 12% too small with the usual potentials, and 2 to 4% with semicore ones, which free the next s and p shells. With either they were about 4% too small at O, and 3% too large at H. In four cells of amorphous InGaZnO₄, semicore potentials raised In's by 10%, Ga's by 9% and Zn's by 4%. No value here is corrected for that. In five defects' cells with the usual potentials, a cutoff of 600 eV or four k-points moved an element's in r²SCAN by under 1% on average. No larger cell was tried, and no second code has repeated a film.", "lab_check": "Against seven measured couplings of Zn, Ga and O in crystalline oxides and hydroxides, r²SCAN's median miss was 20%, which misses our bar of 15%, LAK's 20% and HSE06's 18%. r²SCAN's were 20 to 26% too small at three Ga, 43% at the one Zn, and up to 17% too large at three O. With semicore potentials, which we tried afterwards, its median miss was 18%. We found none at In or H, or in a film.", "series": "Quadrupole couplings: single H atoms in oxygen vacancies in amorphous In–Ga–Zn oxide (In:Ga:Zn = 1:1:4)", "cell": {"name": "cell 3, site 145", "atoms_with_no_defect": "In12 Ga12 Zn48 O84", "side_Å": 12.46, "film's_density_g/cm³": 5.7}, "charge": "+1", "hydrogen_is": "H on metal", "metals_about_the_vacant_site_in_the_perfect_film": "GaZn2", "atoms_within_4_Å_of_the_defect_or_described_below,_by_their_numbers_in_this_cell,_xyz_in_Å": "the vacant site: 0.07 -0.07 0.17; H 155: 0.00 0.00 0.00; Ga 12: -1.66 -0.25 0.11; Zn 68: 0.79 0.74 -1.35; O 86: -2.42 1.37 -0.25; Zn 27: 0.89 1.25 2.56; O 116: -2.18 -1.37 -1.23; O 77: -2.23 -1.03 1.69; O 112: -0.96 1.91 2.30; O 141: 1.88 -0.50 -2.49; O 106: -0.30 1.07 -2.98; O 73: 2.30 1.89 -1.16; O 153: 1.85 -2.39 1.47; Zn 63: -1.57 -0.41 -2.80; Ga 18: -1.66 2.74 0.78; O 89: 2.24 2.11 1.67; Zn 48: -1.57 0.16 3.17; O 92: 0.41 -0.30 3.58; Zn 49: -1.17 -3.07 -0.99; O 117: -0.44 3.73 -0.14; Zn 46: 1.99 -1.52 3.16; O 134: -1.17 -3.68 0.76; Zn 58: 3.44 -1.94 0.51; Zn 66: 1.95 -2.42 -2.48", "nuclei": [{"nucleus": "²H of atom 155", "is": "an H on metal", "neighbours_(and_how_many_O_each_metal_has)": "Ga at 1.68 Å (3 O), Zn at 1.73 Å (3 O); nearest O at 2.79 and 2.85 Å", "C_Q_MHz": {"r²SCAN": 0.063, "LAK": 0.065, "HSE06": 0.066}, "η": {"r²SCAN": 0.36, "LAK": 0.35, "HSE06": 0.36}}, {"nucleus": "¹⁷O of atom 153", "is": "the most changed O within 4 Å", "neighbours_(and_how_many_O_each_metal_has)": "Zn at 1.90 Å (4 O), Zn at 1.91 Å (4 O), Zn at 1.92 Å (4 O)", "from_the_defect_Å": 3.19, "in_the_perfect_film": "Zn at 1.94 Å (4 O), Zn at 1.94 Å (4 O), Zn at 1.94 Å (4 O), Zn at 2.27 Å (5 O)", "moved_from_there_Å": 0.64, "in_the_perfect_film_in_r²SCAN": {"C_Q_MHz": 2.36, "η": 0.95}, "C_Q_MHz": {"r²SCAN": 4.17, "LAK": 3.79, "HSE06": 4.33}, "η": {"r²SCAN": 0.59, "LAK": 0.63, "HSE06": 0.57}}, {"nucleus": "⁷¹Ga of atom 12", "is": "the nearest metal to an H on metal", "neighbours": "O at 1.82, 1.83 and 1.85 Å; H at 1.68 Å; nearest metal Zn at 2.91 Å", "from_the_defect_Å": 1.68, "in_the_perfect_film": "O at 1.82, 1.84, 1.84 and 1.86 Å; nearest metal Zn at 2.93 Å", "moved_from_there_Å": 0.09, "in_the_perfect_film_in_r²SCAN": {"C_Q_MHz": 6.4, "η": 0.6}, "C_Q_MHz": {"r²SCAN": 10.0, "LAK": 9.8, "HSE06": 10.6}, "η": {"r²SCAN": 0.93, "LAK": 0.93, "HSE06": 0.9}}], "other_atoms_within_4_Å": {"columns": "the atom (and its neighbours), its distance from the defect in Å, C_Q in MHz in the perfect film in r²SCAN, the same here in r²SCAN, LAK and HSE06, and η here in r²SCAN", "rows": ["Zn 68 (3 O and 1 H, was 4 O) 1.73 19.5 -14.9 -15.1 -15.4 0.50", "O 86 (Ga2Zn) 2.79 4.86 4.98 4.60 5.22 0.06", "Zn 27 (4 O) 2.85 -19.8 38.1 38.6 39.1 0.92", "O 116 (InGaZn2) 2.85 1.51 1.46 1.35 1.58 0.87", "O 77 (InGaZn2) 2.92 3.61 3.64 3.48 3.73 0.43", "O 112 (GaZn3) 3.08 -2.65 -3.00 -2.85 -3.14 0.63", "O 141 (Zn4) 3.16 1.98 1.55 1.48 1.59 0.06", "O 106 (Zn4) 3.18 -2.00 -2.11 -2.03 -2.16 0.79", "O 73 (InGaZn2) 3.19 -2.87 -2.91 -2.73 -3.00 0.48", "Zn 63 (4 O) 3.24 -15.2 14.7 15.2 15.0 0.86", "Ga 18 (4 O) 3.29 -9.1 -9.1 -9.2 -9.5 0.84", "O 89 (GaZn3) 3.42 2.44 3.62 3.44 3.69 0.81", "Zn 48 (4 O) 3.42 -18.6 -18.1 -18.5 -18.9 0.68", "O 92 (Zn4) 3.43 3.31 -2.25 -2.15 -2.30 0.61", "Zn 49 (4 O) 3.43 25.2 23.0 23.6 23.6 0.93", "O 117 (InGaZn) 3.76 5.18 5.13 4.73 5.36 0.40", "Zn 46 (4 O) 3.83 17.5 18.5 18.8 19.0 0.78", "O 134 (InZn2) 3.86 3.56 -3.19 -2.90 -3.39 0.82", "Zn 58 (4 O) 3.87 -21.8 -20.0 -20.1 -20.8 0.74", "Zn 66 (4 O) 3.97 14.4 12.9 13.2 13.1 0.70"]}, "run_times": ["r²SCAN ground state, with core levels and field gradients, in VASP, 2 runs (156 atoms): 299 to 456 s each on 16 vCPUs (AMD EPYC).", "LAK ground state, with core levels and field gradients, in VASP (156 atoms): 753 s on 16 vCPUs (AMD EPYC).", "HSE06 ground state, with core levels and field gradients, in VASP (156 atoms): 3,044 s on 16 vCPUs (AMD EPYC)."]}